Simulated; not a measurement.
{"material": "amorphous SiO₂/largely crystalline HfO₂ with an oxide layer of 75% Sc and 25% Sm", "family": "dipole layers between amorphous silica and largely crystalline hafnia", "design": {"dopant": "Sm", "codopant": "Sc", "share": 75}, "added_cations_1e14_per_cm2": {"Sc": 5.44, "Sm": 1.81}, "method": "Learned potentials made this structure. NEP89 quenched the two films, and PET-MAD relaxed them, and then, with every mass set to 25 u, melted the middle of the stack at 5000 K, held it at 3200 K for 4.5 ps, cooled it to 1400 K in 9 ps and then to 100 K, and relaxed it. r²SCAN in our DFT code at 500 eV (PAW, Γ point, dipole correction) then relaxed it for up to 12 steps, towards 0.12 eV/Å. Atoms tagged 0 stayed where the potentials put them, and those tagged 2 moved as one body. The undoped stacks' and crystalline oxides' values were calculated beforehand in our DFT code, with the same PAW files. A threshold shift is the vacuum step of a blank, which is the same stack with a layer of HfO₂, less this stack's. The learned potential is poor for open 4f shells, so it melted Y in place of Sm, and only the DFT relaxation tells the two apart. There Sm is trivalent, with its 4f electrons held in the core, so their levels are left out of the gap.", "check_against_measurements": "This method missed its check: for six elements, differences between mean shifts were 0.32 V off, where 0.25 was allowed and predicting no change gives 0.44. That supports a large change's direction, and not its size. The other quantities are unchecked. Measured with Sc alone, in other stacks: −0.05 V for a whole film of its oxide, with fixed charge taken out (Adachi et al., ECS Transactions 11(4), 157, 2007). No measured shift was compared for Sm.", "limits": "There is no silicon channel, gate metal or fixed charge, and the layer was put at the interface by hand. The potentials have no explicit long-range electrostatics. PET-MAD's energies favour large dipoles more than r²SCAN's do, so it probably exaggerates differences between layers. The slab's free faces can set its gap. The melt's height is fixed by an assumed volume for each oxide, which the added thickness mostly repeats.", "note": "This is one small glass. Its step scatters from glass to glass by 0.6 to 1.2 V, depending on the layer, so only the mean of many is a prediction. A state's shares are as our DFT code divides it among the atoms, and another division would give other shares.", "caution": "Some of these results are doubtful; see the notes after them.", "zero_of_the_shifts": "The blank only adds HfO₂ to HfO₂, which should shift nothing, yet its vacuum step lies 0.26 ± 0.05 V from that of the stack with no layer, for an unknown cause. So the zero of these shifts is unsure by about that much, and those from the blank were mostly more negative than the measured ones. This layer's mean shift is negative from the blank and positive from the stack with no layer, so the calculation doesn't show which way it moves a threshold.", "threshold_shift_of_all_cells_V": {"mean": -0.193, "standard_error": 0.064, "cells": 128, "mean_from_the_stack_with_no_layer": 0.072}, "r2SCAN": {"vacuum_step_hafnia_less_silica_eV": -0.911, "slab_gap_eV": 4.155, "highest_filled_state_shares": {"Si": 0.0, "O": 0.95, "Hf": 0.03, "Sc": 0.02, "Sm": 0.0}, "lowest_empty_state_shares": {"Si": 0.01, "O": 0.34, "Hf": 0.31, "Sc": 0.35, "Sm": 0.0}, "threshold_shift_V": -1.172, "largest_force_left_eV_per_angstrom": 0.086, "dopants": {"Sc": {"effective_coordination_number": 4.92, "oxygen_bond_angstrom": 2.093, "share_of_its_oxygens_on_Si": 0.37, "share_of_its_oxygens_on_Hf": 0.77}, "Sm": {"effective_coordination_number": 4.32, "oxygen_bond_angstrom": 2.282, "share_of_its_oxygens_on_Si": 0.67, "share_of_its_oxygens_on_Hf": 0.44}}, "Si_O_Si_bridges": 39, "oxygens_on_one_Si": 18, "O_O_bonds": 0}, "structure_from_the_learned_potentials": {"cell_angstrom": [10.5, 10.5, 29.0], "elements": "Si Si Si O O Si O Si O O O O O Si O Si O Si O O O Si O O Si O O O O O Si Si Si O Si Si O Si O O O O Si O Si O O O O O Si Si O O O Si Si O O O Si O O Si O O O O O O O O Hf O O O Hf O O O O O O O O O O O Hf Hf O O O O Hf O Hf Hf Hf Hf Hf O O O O Hf O Hf O Hf Hf O O O O Hf O O Hf O Hf Hf Hf O O Hf Hf O Hf Hf O O O O Hf O O O O O O O O O O O Sc O O Sc Sc O O O O Sm Sm O Sc O O O Sc Sc", "tags": "10000010011110101010001000001111110011000001101000111111111011110110100012221221221222211111122111212121121212221121112221122111221221211122122111111111111111111111", "positions_angstrom": [[3.418, 5.098, 13.736], [4.351, 6.326, 8.915], [2.448, 8.462, 8.066], [2.838, 4.144, 6.226], [7.627, 9.33, 5.368], [5.653, 1.527, 7.816], [5.103, 0.8, 9.146], [7.677, 0.293, 6.063], [6.146, 0.677, 6.496], [4.762, 1.031, 12.888], [0.233, 2.774, 12.902], [4.056, 6.24, 10.495], [3.423, 4.889, 15.362], [7.079, 5.138, 6.168], [7.644, 9.726, 11.095], [1.261, 4.443, 6.476], [0.236, 6.161, 10.165], [0.442, 7.311, 6.417], [5.345, 8.956, 10.301], [1.574, 8.473, 6.683], [0.241, 3.421, 5.675], [9.214, 2.897, 5.991], [9.235, 4.089, 9.978], [8.537, 1.519, 5.332], [8.112, 7.9, 5.998], [5.745, 7.101, 8.757], [7.882, 7.853, 7.619], [10.353, 6.924, 7.868], [1.258, 3.816, 10.623], [7.765, 9.748, 17.451], [0.12, 7.553, 9.363], [9.158, 10.128, 10.64], [9.348, 6.03, 13.587], [0.28, 6.63, 13.211], [7.291, 6.694, 8.608], [4.309, 4.074, 6.905], [8.689, 5.296, 12.297], [6.984, 8.035, 14.027], [3.362, 9.729, 8.414], [4.557, 2.524, 7.217], [8.149, 4.062, 5.607], [8.451, 0.153, 7.48], [8.473, 1.536, 8.349], [9.724, 8.774, 9.936], [4.285, 10.057, 9.735], [7.405, 5.312, 7.76], [1.547, 8.305, 9.397], [3.285, 7.091, 7.98], [7.002, 2.208, 8.419], [9.685, 7.836, 5.564], [6.743, 8.423, 10.922], [8.152, 4.164, 11.258], [7.62, 7.222, 10.156], [2.13, 4.403, 13.1], [10.314, 3.816, 17.375], [10.077, 5.366, 17.932], [1.539, 3.278, 12.113], [9.111, 0.978, 9.729], [0.846, 6.165, 17.237], [4.376, 4.826, 8.339], [3.294, 0.696, 12.378], [3.498, 6.653, 13.308], [9.269, 4.953, 14.804], [0.272, 4.6, 9.618], [0.984, 4.418, 8.096], [3.304, 10.298, 10.999], [9.882, 0.063, 12.002], [9.368, 2.627, 7.589], [9.804, 5.569, 19.508], [7.318, 6.586, 5.434], [1.026, 5.926, 5.838], [5.529, 4.662, 5.979], [6.299, 9.74, 19.407], [3.916, 6.399, 21.846], [6.404, 1.153, 23.605], [3.916, 9.899, 21.847], [6.663, 2.505, 19.224], [6.446, 6.4, 21.648], [1.199, 6.395, 21.669], [4.466, 4.638, 20.117], [6.403, 4.651, 23.602], [3.604, 1.146, 23.665], [5.171, 1.178, 20.063], [8.843, 8.147, 23.668], [1.158, 4.646, 23.625], [6.403, 8.156, 23.598], [9.173, 2.892, 21.853], [2.526, 0.957, 19.003], [5.06, 5.968, 16.389], [2.016, 8.008, 16.944], [7.276, 4.334, 19.622], [1.921, 3.608, 18.821], [5.899, 6.378, 18.241], [6.445, 9.906, 21.644], [2.455, 6.397, 23.248], [8.528, 5.713, 17.429], [3.867, 1.145, 17.22], [8.125, 3.974, 16.125], [10.291, 1.144, 22.148], [9.276, 1.589, 13.176], [7.696, 9.898, 23.233], [5.078, 8.195, 20.068], [1.2, 9.898, 21.667], [7.912, 2.292, 14.749], [7.986, 2.731, 12.044], [2.455, 2.895, 23.248], [5.09, 1.125, 15.656], [10.288, 4.644, 22.151], [7.814, 8.319, 19.548], [7.696, 6.397, 23.235], [2.455, 9.897, 23.249], [9.172, 9.895, 21.851], [10.44, 8.571, 20.019], [2.969, 9.996, 16.353], [6.448, 2.896, 21.645], [0.751, 1.978, 18.296], [5.103, 10.042, 17.807], [7.742, 0.742, 19.596], [7.696, 2.894, 23.234], [3.603, 8.147, 23.664], [5.034, 4.649, 22.129], [4.168, 6.493, 19.413], [7.782, 6.204, 19.431], [1.2, 2.891, 21.666], [3.919, 2.898, 21.849], [9.241, 9.913, 18.889], [1.669, 9.575, 19.676], [9.891, 0.53, 14.805], [5.033, 8.15, 22.127], [5.036, 1.149, 22.128], [0.782, 9.428, 17.831], [1.159, 8.148, 23.625], [8.842, 4.644, 23.666], [2.657, 7.944, 19.018], [10.289, 8.147, 22.15], [9.78, 0.952, 17.432], [0.051, 0.845, 19.882], [6.28, 4.462, 15.696], [1.16, 1.148, 23.625], [8.846, 1.143, 23.667], [2.34, 10.343, 13.433], [9.173, 6.396, 21.856], [3.602, 4.648, 23.663], [3.928, 7.713, 16.339], [8.427, 7.352, 13.976], [7.564, 2.464, 17.401], [8.269, 0.686, 16.175], [4.79, 4.39, 13.17], [2.021, 2.07, 16.579], [5.393, 5.786, 11.801], [1.329, 0.061, 15.242], [6.372, 7.747, 12.418], [1.218, 8.514, 15.157], [6.847, 9.563, 14.543], [5.985, 7.285, 15.073], [1.796, 8.013, 13.131], [5.771, 2.481, 14.053], [4.768, 2.736, 18.16], [2.088, 4.386, 16.958], [3.465, 5.62, 17.736], [2.581, 2.082, 11.972], [6.675, 4.683, 10.836], [5.137, 9.361, 15.877], [3.511, 2.865, 19.763]]}, "structure_after_r2SCAN": {"cell_angstrom": [10.5, 10.5, 29.0], "elements": "Si Si Si O O Si O Si O O O O O Si O Si O Si O O O Si O O Si O O O O O Si Si Si O Si Si O Si O O O O Si O Si O O O O O Si Si O O O Si Si O O O Si O O Si O O O O O O O O Hf O O O Hf O O O O O O O O O O O Hf Hf O O O O Hf O Hf Hf Hf Hf Hf O O O O Hf O Hf O Hf Hf O O O O Hf O O Hf O Hf Hf Hf O O Hf Hf O Hf Hf O O O O Hf O O O O O O O O O O O Sc O O Sc Sc O O O O Sm Sm O Sc O O O Sc Sc", "tags": "10000010011110101010001000001111110011000001101000111111111011110110100012221221221222211111122111212121121212221121112221122111221221211122122111111111111111111111", "positions_angstrom": [[3.876, 5.056, 13.648], [4.351, 6.326, 8.915], [2.448, 8.462, 8.066], [2.838, 4.144, 6.226], [7.627, 9.33, 5.368], [5.653, 1.527, 7.816], [5.091, 0.813, 9.145], [7.677, 0.293, 6.063], [6.146, 0.677, 6.496], [5.002, 0.981, 12.715], [0.535, 2.864, 12.732], [4.128, 6.254, 10.502], [4.037, 4.901, 15.256], [7.079, 5.138, 6.168], [7.758, 9.803, 11.054], [1.261, 4.443, 6.476], [0.185, 6.154, 10.136], [0.442, 7.311, 6.417], [5.451, 8.989, 10.265], [1.574, 8.473, 6.683], [0.241, 3.421, 5.675], [9.214, 2.897, 5.991], [9.477, 3.912, 10.011], [8.537, 1.519, 5.332], [8.112, 7.9, 5.998], [5.745, 7.101, 8.757], [7.882, 7.853, 7.619], [10.353, 6.924, 7.868], [1.579, 4.036, 10.601], [8.396, 9.895, 17.352], [0.13, 7.544, 9.351], [9.274, 10.147, 10.568], [9.815, 6.121, 13.333], [0.742, 6.657, 12.848], [7.291, 6.694, 8.608], [4.309, 4.074, 6.905], [8.986, 5.236, 12.241], [7.501, 8.14, 13.824], [3.362, 9.729, 8.414], [4.557, 2.524, 7.217], [8.149, 4.062, 5.607], [8.451, 0.153, 7.48], [8.473, 1.536, 8.349], [9.721, 8.791, 9.805], [4.323, 10.036, 9.721], [7.405, 5.312, 7.76], [1.571, 8.272, 9.411], [3.285, 7.091, 7.98], [7.002, 2.208, 8.419], [9.685, 7.836, 5.564], [6.862, 8.501, 10.886], [8.394, 4.097, 11.25], [7.645, 7.229, 10.139], [2.542, 4.334, 13.139], [11.031, 3.894, 17.213], [10.72, 5.439, 17.716], [1.888, 3.36, 12.028], [9.178, 1.013, 9.697], [1.491, 6.233, 17.038], [4.376, 4.826, 8.339], [3.484, 0.739, 12.32], [3.997, 6.599, 13.195], [9.831, 5.171, 14.646], [0.414, 4.605, 9.64], [0.984, 4.418, 8.096], [3.37, 10.183, 11.029], [10.13, 0.018, 11.859], [9.368, 2.627, 7.589], [10.493, 5.678, 19.289], [7.318, 6.586, 5.434], [1.026, 5.926, 5.838], [5.529, 4.662, 5.979], [7.045, 9.849, 19.138], [4.777, 6.468, 21.622], [7.264, 1.222, 23.382], [4.777, 9.967, 21.624], [7.415, 2.605, 19.064], [7.307, 6.468, 21.425], [2.06, 6.464, 21.446], [5.24, 4.714, 19.897], [7.264, 4.719, 23.379], [4.465, 1.214, 23.442], [5.974, 1.225, 19.847], [9.704, 8.216, 23.445], [2.019, 4.714, 23.402], [7.264, 8.224, 23.375], [10.034, 2.961, 21.63], [3.264, 1.079, 18.803], [5.696, 6.07, 16.203], [2.734, 7.956, 16.791], [8.008, 4.436, 19.445], [2.643, 3.727, 18.691], [6.577, 6.444, 18.024], [7.306, 9.975, 21.421], [3.316, 6.465, 23.025], [9.177, 5.772, 17.228], [4.54, 1.249, 16.984], [8.686, 4.112, 15.884], [11.152, 1.213, 21.925], [9.722, 1.55, 13.096], [8.557, 9.966, 23.01], [5.914, 8.249, 19.844], [2.061, 9.966, 21.444], [8.543, 2.397, 14.647], [8.198, 2.664, 12.057], [3.316, 2.963, 23.025], [5.802, 1.19, 15.465], [11.149, 4.712, 21.928], [8.616, 8.416, 19.339], [8.557, 6.466, 23.012], [3.316, 9.965, 23.026], [10.034, 9.964, 21.628], [11.259, 8.661, 19.793], [3.655, 10.094, 16.108], [7.309, 2.964, 21.422], [1.457, 2.117, 18.131], [5.745, 10.124, 17.613], [8.535, 0.864, 19.422], [8.557, 2.962, 23.011], [4.464, 8.215, 23.441], [5.895, 4.717, 21.906], [4.907, 6.585, 19.24], [8.485, 6.312, 19.259], [2.061, 2.959, 21.443], [4.78, 2.966, 21.626], [9.99, 9.994, 18.754], [2.455, 9.708, 19.432], [10.361, 0.5, 14.663], [5.894, 8.219, 21.904], [5.897, 1.217, 21.905], [1.551, 9.522, 17.567], [2.02, 8.216, 23.402], [9.703, 4.712, 23.443], [3.457, 8.097, 18.818], [11.15, 8.215, 21.927], [10.564, 0.992, 17.214], [0.828, 0.913, 19.693], [6.86, 4.562, 15.454], [2.021, 1.217, 23.402], [9.707, 1.212, 23.444], [2.552, 10.505, 13.434], [10.034, 6.465, 21.633], [4.463, 4.717, 23.44], [4.554, 7.781, 15.983], [8.943, 7.51, 13.559], [8.314, 2.607, 17.253], [8.888, 0.87, 16.117], [5.183, 4.349, 12.965], [2.696, 2.205, 16.449], [5.653, 5.842, 11.67], [1.734, -0.018, 15.385], [6.6, 7.812, 12.376], [1.811, 8.46, 15.067], [7.356, 9.686, 14.255], [6.73, 7.371, 15.017], [2.299, 8.108, 12.911], [6.337, 2.453, 13.665], [5.488, 2.801, 17.975], [2.738, 4.472, 16.828], [4.068, 5.842, 17.56], [2.853, 2.116, 11.752], [6.947, 4.648, 10.786], [5.722, 9.476, 15.663], [4.248, 2.952, 19.578]]}, "notes_on_the_results": {"known_limit": "Where our DFT code holds a lanthanide's 4f shell in the core, it uses pslibrary's PAW files with an added f projector. That projector was set by agreement with VASP, so a repeat in VASP isn't wholly independent. "}, "run_times": ["melt and quench of 2 cells with the learned potential PET-MAD, 64 runs (164 atoms): 2,531 to 5,647 s each on 4 vCPUs (AMD EPYC, Intel Xeon).", "r²SCAN relaxation in our DFT code, 128 runs (164 atoms): 131 to 772 s each on 16 vCPUs (AMD EPYC, Intel Xeon).", "HSE06 single point in our DFT code, 4 runs (164 atoms): 539 to 1,003 s each on 16 vCPUs (AMD EPYC, Intel Xeon)."]}